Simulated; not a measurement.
{"formula": "CdAlSbTe", "space_group": "R3m", "property": "point defect", "of": {"defect": "Te vacancy"}, "method": {"name": "DD-RSH-CAM supercell at one k-point, with the atoms held where r²SCAN+rVV10 left them after a search in PBEsol, and corrected for its size", "program": "VASP 6.6.1, with our DFT code for the band gap and the permittivities, and pydefect 0.10.1 for the correction", "known_error": "Seven anion vacancies' levels were 0.2 eV from measured ones on average."}, "notes": ["Charges from +2 to −4 were calculated, in a supercell of 48 atoms whose images lie 11.8 Å apart. There, at one mean-value k-point, away from Γ, VASP relaxed 21 defect structures with PBEsol, and then, with r²SCAN+rVV10, the best at each charge that the defect held. A relaxation stops, often at its first step in the second functional, once it is predicted to gain under 4 meV more in the first or 8 meV in the second, and that gain is counted. One that runs out of steps may have up to 50 meV left. The size correction (after Kumagai and Oba) uses a static permittivity of 11.0 to 11.6 by axis.", "Only the nearest neighbours are listed, so longer bonds may be left out.", "The remaining notes are on the crystal's structure and ground state.", "The gap in r²SCAN+rVV10 is typically 20 to 30% too narrow, by our tests.", "With spin–orbit coupling a gap in r²SCAN+rVV10 is usually too narrow, so it needn't be nearer the real one than the gap without."], "structure": {"cell": {"a": 4.44, "c": 22.177}, "sites": [["Cd", "3a", 0, 0, 0], ["Al", "3a", 0, 0, 0.4946], ["Sb", "3a", 0, 0, 0.1249], ["Te", "3a", 0, 0, 0.614]], "relaxed_in": "r²SCAN+rVV10", "starting_structure": "a calculated one from the Materials Project"}, "values": {"host_band_gap_eV": 1.97, "stable_charges": [2, 0, -2], "further_charges_may_be_stable": true, "transition_levels": [{"charges": "+2/0", "above_valence_band_eV": 0.6, "below_conduction_band_eV": 1.37}, {"charges": "0/-2", "above_valence_band_eV": 1.62, "below_conduction_band_eV": 0.35}]}, "ground_state": {"method": "r²SCAN+rVV10", "program": "our DFT code", "energy_above_hull_meV_per_atom": 15, "magnetic_order": "none"}, "notes_on_the_results": {"notes": ["VASP then ran DD-RSH-CAM on five of the defect's structures and on the perfect cell, with the atoms held. Those are the states that were stable in r²SCAN or might become so, and the hybrid hasn't tested any other charge. The valence-band top is the perfect cell's highest level, moved by r²SCAN's step from its k-point to the true top, and the gap of 2.0 eV is DD-RSH-CAM's by our DFT code. These values leave out spin–orbit coupling, which narrows the ground state's gap by 0.23 eV. DD-RSH-CAM's share of exact exchange falls from 100% at short range to 11% at long range, which is the inverse of the crystal's electronic permittivity, and is half way between at 0.4 Å.", "As the Fermi level rises through the gap, the defect's charge goes from +2 to 0, then −2. (+2/0) lies 0.60 eV above the valence-band top and 1.37 eV below the conduction-band bottom. It takes more than one electron at once (negative U), and there the charge +1 lies 0.47 eV higher. (0/−2) lies 1.62 eV above the valence-band top and 0.35 eV below the conduction-band bottom. It takes more than one electron at once, but there the charge −1 lies 0.10 eV higher, so near that a negative U isn't shown.", "Counting from the valence-band top, the study from r²SCAN+rVV10's energies, in HSE06's gap of 1.8 eV, has (+2/0) at 0.22 eV; (0/−2) at 1.31 eV. That puts (+2/0) 1.55 eV and (0/−2) 0.47 eV below HSE06's conduction-band bottom.", "At a charge of +2, its nearest Al (at first 2.65 Å away) moves about 0.55 Å outwards, and its 3 nearest Cd (at first 2.82 Å away) move about 0.45 Å outwards. At a charge of 0, its nearest Al (at first 2.65 Å away) moves about 0.3 Å outwards, and its 3 nearest Cd (at first 2.82 Å away) move about 0.75 Å inwards. At a charge of −2, one Cd atom nearby moves 1.7 Å towards the site, and then has 1 Al at 2.70 Å, 2 Te at 3.04 to 3.10 Å and 2 Cd at 3.08 to 3.21 Å, while one other Cd atom moves 0.9 Å towards the site."]}, "run_times": {"this_property": ["Our DFT code, r²SCAN DFPT permittivity and Born charges with their ground state (4 atoms, 196 k-points, 784-point k-mesh for the density and further k-points of its own for the field's response): 1.9 min on 4 vCPUs (Intel Xeon 6975P-C).", "Our DFT code, RPA@r²SCAN dielectric matrix at one q-point with its ground state (4 atoms, 4 k-points, 1,133 empty bands, 150 eV screening cutoff): 6 s on 16 vCPUs (AMD EPYC).", "Our DFT code, DD-RSH-CAM single point (4 atoms, 108 k-points): 30 s on 16 vCPUs (Intel Xeon).", "Our DFT code, r²SCAN single point, 2 runs (4 atoms): 2 s (75 k-points) and 7 s (338 k-points) on 4 vCPUs.", "Our DFT code, r²SCAN single point with band energies, 3 runs (4 atoms): from 3 s (75 k-points, bands at 3 k-points) to 14 s (196 k-points, bands at 4 k-points) on 4 vCPUs (AMD EPYC), summing to 23 s.", "Our DFT code, HSE06 single point with band energies (4 atoms, 75 k-points, bands at 1 k-point): 25 s on 16 vCPUs (AMD EPYC).", "Our DFT code, r²SCAN DFPT Γ-point phonons, permittivity and Born charges with their ground state (4 atoms, 108 k-points, 432-point k-mesh for the density and further k-points of its own for the field's response): 3.5 min on 4 vCPUs (Intel Xeon).", "pydefect, finite-size charge corrections, 27 runs: 2 to 3 s each on 4 vCPUs, summing to 61 s.", "Its runs, timed or not, include those on the perfect crystal, and the semilocal search for the defect's structures."]}}